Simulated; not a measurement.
{"formula": "Fe2NiCu", "space_group": "P4mm", "property": "relaxed structure and formation energy", "method": {"name": "r²SCAN", "program": "dft", "known_error": "On magnetic metals in our tests, it missed measured formation enthalpies by 0.08 eV per atom and volumes by 2% on average. Its competing phases and elements may have used any of our builds. Put on one zero, their energies agreed within 0.13 meV per atom in nine of ten, but about one magnetic run in fifty ended in another state."}, "notes": ["A learned potential took the relaxation's first steps, and DFT finished it. No distortion of lower symmetry was looked for, except any that an order of spins or orbitals brings, so the crystal may be unstable against one.", "The hull is built from a list of measured and predicted phases of these elements, in the same method. Most of those were relaxed by a learned potential and then loosely by DFT, which in a few left the potential's cell as it was.", "In our tests the cohesive energies of 22 transition metals missed by 0.4 eV per atom on average, and a compound carries its elements' errors in proportion.", "The states at the Fermi level are averaged over about 0.1 eV.", "A label such as Fe1 counts that element's sites, in the structure's order.", "The formation energy is relative to ferromagnetic bcc Fe, ferromagnetic fcc Ni and fcc Cu.", "Our list of phases has no other structure of this formula, so none was compared.", "r²SCAN puts the magnetic metals Cr, Fe and Co too low in energy beside many of their compounds, so one that has been made can seem unstable, most of all where that element is among its competing phases. In our tests, the formation energies of CoSb, Co₂P, Zr₂Co, HfCo₂, FeGe, FeSi and Cr₃Si lay about 0.1 to 0.2 eV per atom above measured ones, but those of Pt's alloys with Cr or Fe (CrPt₃, FePt, FePt₃ and Fe₃Pt) lay about as far below.", "r²SCAN can give a metal moments that are too large, or that the real one lacks, and can choose the wrong order."], "structure": {"cell": {"a": 2.495, "c": 7.362}, "sites": [["Fe", "1a", 0, 0, 0], ["Fe", "1b", 0.5, 0.5, 0.2624], ["Ni", "1a", 0, 0, 0.5022], ["Cu", "1b", 0.5, 0.5, 0.7429]], "relaxed_in": "r²SCAN", "before_relaxation": {"source": "a calculated one from the Alexandria database", "space_group": "P4mm", "cell": {"a": 2.509, "c": 7.355}, "sites": [["Fe", "1a", 0, 0, 0], ["Fe", "1b", 0.5, 0.5, 0.2587], ["Ni", "1a", 0, 0, 0.4962], ["Cu", "1b", 0.5, 0.5, 0.7437]]}}, "values": {"formation_energy_eV_per_atom": 0.027, "energy_above_hull_meV_per_atom": 86, "cohesive_energy_eV_per_atom": 4.44, "band_gap_eV": 0.0, "states_at_fermi_level_per_eV_per_atom": 0.67, "unenhanced_sommerfeld_coefficient_mJ_per_K2_per_mol_of_atoms": 1.57, "density_g_per_cm3": 8.48, "volume_Å3_per_atom": 11.45, "magnetic_order": "ferromagnetic", "kind_of_order_is_decided_in_this_method": true, "net_moment_μB_per_formula_unit": 6.17, "dimensions_of_bonding": 3, "is_polar": true, "nearest_neighbours_Å": {"Cu–Cu": 2.49, "Fe–Fe": 2.49, "Ni–Ni": 2.49}, "neighbours": {"Fe1": "8 Fe (4 at 2.49 and 4 at 2.62 Å) and 4 Cu at 2.59 Å [cuboctahedron]", "Fe2": "8 Fe (4 at 2.49 and 4 at 2.62 Å) and 4 Ni at 2.50 Å [cuboctahedron]", "Ni": "4 Ni at 2.49 Å, 4 Fe at 2.50 Å and 4 Cu at 2.50 Å [cuboctahedron]", "Cu": "4 Cu at 2.49 Å, 4 Ni at 2.50 Å and 4 Fe at 2.59 Å [cuboctahedron]"}, "lowest_mixture_of_other_formulas": [{"formula": "FeNi", "space_group": "P4/mmm", "share_of_atoms": 0.429, "formation_energy_eV_per_atom": -0.105, "structure_is_from": "the Materials Project"}, {"formula": "Fe8Ni", "space_group": "I4/mmm", "share_of_atoms": 0.321, "formation_energy_eV_per_atom": -0.044, "structure_is_from": "Alexandria"}, {"formula": "Cu", "share_of_atoms": 0.25}], "energy_above_that_mixture_meV_per_atom": 86}, "run_times": {"relaxation_and_ground_state": ["The learned potential PET-OMat, first guess at the structure, which DFT may not use (4 atoms): 9 s on 4 vCPUs (AMD EPYC).", "r²SCAN single point, 15 runs: from 4 s (4 atoms, 243 k-points, spin-polarised) to 32 s (8 atoms, 400 k-points, spin-polarised, light settings) on 4 vCPUs, summing to 3.5 min.", "r²SCAN single point, 5 runs (spin-polarised): from 10 s (8 atoms, 2,166 k-points) to 29 s (16 atoms, 192 k-points, light settings) on 16 vCPUs, summing to 99 s.", "r²SCAN relaxation (4 atoms, 864 k-points, spin-polarised, 6 steps): 17 s on 4 vCPUs (AMD EPYC).", "r²SCAN relaxation, 4 runs (spin-polarised): from 20 s (8 atoms, 392 k-points, 5 steps) to 44 s (8 atoms, 2,166 k-points, 6 steps) on 16 vCPUs (Intel Xeon), summing to 2.4 min.", "r²SCAN single point with band energies (4 atoms, 4,332 k-points, bands at 403 k-points, spin-polarised): 33 s on 16 vCPUs (Intel Xeon).", "Together these used 89 vCPU-minutes."]}}